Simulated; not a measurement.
{"formula": "CaY2Ir9", "space_group": "R-3m", "property": "orbital make-up of the electronic states", "method": {"name": "r²SCAN, with Löwdin's projections of the states", "program": "our DFT code", "known_error": "In our tests on 61 crystals, our DFT code and VASP agreed within 0.05 eV on a centre and 1 point on a share nine times in ten, but another choice of orbitals often changes a share by 10 to 60% of itself, and typically moves a centre by 0.1 eV, or by 0.3 for an early metal's d and 0.7 for a metal's p."}, "notes": ["Our DFT code projects the states on free atoms' orbitals, made orthogonal by Löwdin's method, and our own script averages over energy, so counts and shares are approximate.", "A shell's centre is the mean energy of the middle 80% of its filled states, over all its element's atoms, and its marks are the means around their 10% and 90% points. Its count includes its share of the bonds, so a formally empty shell has one too.", "Energies are from the Fermi level, and states are counted down to −12 eV, or −17 for Y 4d. A shell may have gaps between its marks, so its centre is a mean and needn't be a level. Weight in a distant band can pull a mark far out, and the centre too.", "Densities of states are of both spins, and are converged to about 5%, except beside narrow peaks and in dips. Those at the Fermi level are averaged over about 0.1 eV, so beside a steep edge they take in its tail.", "The rest of the states lies in shells that aren't named, such as most elements' outer s, or in no orbital, as between the atoms. Most metals' empty p shells aren't projected on, so their neighbours' counts and shares take in part of that weight.", "The empty d shell of Ca is projected on for the shares, and not for the counts.", "The d shells of Ca and Y are wide enough to take in part of the neighbours' states, so their weight in the filled states and at the Fermi level can be too high.", "These states are calculated without spin–orbit coupling, which would split Ir 5d."], "structure": {"cell": {"a": 5.291, "c": 26.091}, "sites": [["Ca", "3a", 0, 0, 0], ["Y", "6c", 0, 0, 0.1381], ["Ir", "3b", 0, 0, 0.5], ["Ir", "6c", 0, 0, 0.3324], ["Ir", "18h", 0.1656, 0.8344, 0.4151]], "relaxed_in": "r²SCAN", "starting_structure": "a calculated one from the Alexandria database"}, "values": {"filled_shells": {"Y 4d": {"electrons_per_atom": 2.1, "centre_eV": -2.74, "lower_mark_eV": -5.5, "upper_mark_eV": -0.8}, "Ir 5d": {"electrons_per_atom": 7.9, "centre_eV": -3.11, "lower_mark_eV": -5.6, "upper_mark_eV": -0.6}}, "states_at_the_fermi_level_per_eV_per_atom": 0.87, "mean_states_per_eV_per_atom_in_ranges_from_the_fermi_level": {"−1.5 to 0 eV": 1.15, "−0.3 to 0 eV": 0.99, "0 to 0.3 eV": 0.84, "0 to 1.5 eV": 0.64}, "shares_at_the_fermi_level_percent": {"Ir 5d": 85, "Y 4d": 5, "Ca 3d": 2, "the rest": 8}, "states_at_the_fermi_level_per_eV_per_atom_of_its_element": {"Ca 3d": 0.24, "Y 4d": 0.24, "Ir 5d": 0.98}}, "ground_state": {"method": "r²SCAN", "program": "our DFT code", "energy_above_hull_meV_per_atom": 34, "magnetic_order": "none"}, "notes_on_the_results": {"notes": ["Within 1.5 eV of the Fermi level the density of states, per eV and atom and averaged over about 0.1 eV, is highest (1.34) at −0.95 eV. Within 1.5 eV of the Fermi level it is lowest (0.37) at +0.65 eV."]}, "run_times": {"this_property": ["Our DFT code, r²SCAN single point with density of states, 2 runs (12 atoms, 8×8×8 k-mesh, 15×15×15 k-mesh for the density of states): 58 to 78 s each on 16 vCPUs (Intel Xeon).", "Of these, the runs added for the analysis of the shells (methods run: r²SCAN) used 15 vCPU-minutes.", "Of these, the runs added for the analysis of the Fermi level (methods run: r²SCAN) used 21 vCPU-minutes.", "A calculation may also rest on runs that weren't added for it."]}}